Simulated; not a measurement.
{"formula": "CuTeF6", "space_group": "C2/c", "property": "magnetic ground state among collinear orders", "method": {"name": "r²SCAN", "program": "dft", "known_error": "On insulators without a U in our tests, it told rightly whether a magnet has a net moment or is an antiferromagnet in 124 of 135, missed measured ordered moments by 0.4 μB on average, and gave an order to 9 of 22 that really have none. Its competing phases and elements may have used any of our builds. Put on one zero, their energies agreed within 0.13 meV per atom in nine of ten, but about one magnetic run in fifty ended in another state."}, "notes": ["The moments are spins alone, and a site's is that within a sphere whose radius is about 0.4 of its atom's shortest bond.", "A label such as F2 counts that element's sites, in the structure's order.", "The values with spin–orbit coupling rest on a further run, with no atom moved and the spins started along c. All the others leave it out."], "caution": "Some of these results are doubtful; see the notes after them.", "values": {"magnetic_order": "antiferromagnetic", "kind_of_order_is_decided_in_this_method": true, "net_moment_μB_per_formula_unit": 0.0, "site_moments_μB": {"Cu": [0.73, -0.73], "F2": [0.04, -0.04], "F1": [0.03, -0.03]}, "with_spin_orbit": {"sizes_of_spin_moments_μB": {"Cu": 0.73}}, "without_it_on_the_same_k_points": {"sizes_of_spin_moments_μB": {"Cu": 0.74}}, "list_of_orders_from_another_structure_or_filling": [{"order": "spins opposed in 2/3 of the Cu–Cu pairs at 5.15 Å and 2/3 at 5.71 Å", "energy_meV_per_magnetic_atom": -13.6}, {"order": "spins opposed in 2/3 of the Cu–Cu pairs at 5.15 Å and half at 5.71 Å", "energy_meV_per_magnetic_atom": -11.3}, {"order": "parallel spins", "energy_meV_per_magnetic_atom": 0}, {"order": "spins opposed in none of the Cu–Cu pairs at 5.15 Å and half at 5.71 Å", "energy_meV_per_magnetic_atom": 2.5}, {"order": "the ground state's order (spins opposed in none of the Cu–Cu pairs at 5.15 Å and all at 5.71 Å)", "energy_meV_per_magnetic_atom": 6.0}]}, "structure": {"cell": {"a": 5.2, "b": 8.773, "c": 9.82, "beta": 93.95}, "sites": [["Cu", "4e", 0, 0.3294, 0.25], ["Te", "4a", 0, 0, 0], ["F", "8f", 0.1331, 0.1719, 0.3738], ["F", "8f", 0.1632, 0.4822, 0.3705], ["F", "8f", 0.1691, 0.1544, 0.8802]], "relaxed_in": "r²SCAN", "starting_structure": "a calculated one from the Alexandria database"}, "ground_state": {"method": "r²SCAN", "program": "dft", "energy_above_hull_meV_per_atom": 123}, "notes_on_the_results": {"notes": ["By their coarse meshes of k-points, the list's energies can be several meV off.", "The runs in the list of orders had another structure, spin state or filling of the orbitals than the ground state, so their energies don't measure the coupling of its spins.", "The crystal's relaxation began in space group P-31c with 16 atoms in the primitive cell, and didn't keep that symmetry.", "Spins are parallel out to 5.20 Å, and opposed in all of the Cu–Cu pairs at 5.57 Å and in all at 5.75 Å. The spins form alternating (001) layers, 4.9 Å apart.", "This is the lowest state found from nine collinear starts. The list's distances and energies, per Cu, are from rougher runs with fewer k-points, on the structure to which parallel spins first relaxed. With the two compared states relaxed and with the full k-points, this state lies 12.7 meV per Cu below parallel spins. The order that is lowest in the list has no final run to set against this one, so the pattern of the opposed spins is in doubt. The list leaves out further states, from +12.1 up.", "This order ends lower than in the list, after a relaxation that strains the crystal by up to 4.2% and shifts atoms by up to 0.11 Å.", "Parallel spins gain 118 meV per Cu on leaving the crystal's symmetry, under which the electrons share a degenerate level's orbitals equally. That comes from filling some of those orbitals rather than others, together with the distortion, and mostly from the filling if the atoms hardly move. The comparison of the orders allows for it.", "Without a U, the gap in r²SCAN of a compound with moments on an open d shell can be several times too narrow."]}}